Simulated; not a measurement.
{"formula": "CuAg4", "space_group": "P4/nmm", "property": "plasma frequency and Fermi velocity", "method": {"name": "r²SCAN", "program": "The DFT code and BoltzTraP2 26.3.1", "known_error": "In our tests on 28 metals, its plasma frequencies missed the measured ones by 13% in the median and were mostly too high, most of all in the magnets Fe and FeSn, at 1.7 and 2.6 times the measured."}, "notes": ["BoltzTraP2 interpolated the bands from 2200 irreducible k-points. The sums over the Fermi surface are at 300 K, without spin–orbit coupling. The plasma frequency is Drude's, unscreened. All electrons are taken to have one mean free path λ, which isn't calculated. Correlations that make electrons heavier are left out."], "structure": {"origin_choice": 2, "cell": {"a": 2.892, "c": 19.272}, "sites": [["Cu", "2c", 0.25, 0.25, 0.0353], ["Ag", "2c", 0.25, 0.25, 0.2329], ["Ag", "2c", 0.25, 0.25, 0.4466], ["Ag", "2c", 0.25, 0.25, 0.6602], ["Ag", "2c", 0.25, 0.25, 0.8744]], "relaxed_in": "r²SCAN", "starting_structure": "a calculated one from the Open Quantum Materials Database"}, "values": {"plasma_frequency_eV": 8.48, "rms_fermi_velocity_1e5_m_per_s": 12.9, "resistivity_times_mean_free_path_1e-16_ohm_m2": 9.1, "lowest_plasma_frequency_eV": 8.42, "highest_plasma_frequency_eV": 8.59, "resistivity_times_mean_free_path_along_best_axis_1e-16_ohm_m2": 8.97, "resistivity_times_mean_free_path_along_worst_axis_1e-16_ohm_m2": 9.37}, "ground_state": {"method": "r²SCAN", "program": "dft", "energy_above_hull_meV_per_atom": 32, "magnetic_order": "none"}, "notes_on_the_results": {"notes": ["The plasma frequency is 8.42 eV in the ab plane and 8.59 along c, with a root mean square of 8.48. On their own k-mesh, these sums have 0.27 states per eV and atom at the Fermi level.", "The resistivity times λ is 8.97 × 10⁻¹⁶ Ω m² in the ab plane and 9.37 along c, with a harmonic mean of 9.10."]}, "run_times": {"this_property": ["r²SCAN single point with band energies (10 atoms, 288 k-points, bands at 70 k-points): 33 s on 4 vCPUs (Intel Xeon).", "r²SCAN single point with band energies, 12 runs (10 atoms, 288 k-points): from 13 s (bands at 155 k-points) to 46 s (bands at 550 k-points) on 16 vCPUs (Intel Xeon), summing to 5.3 min.", "BoltzTraP2, band interpolation and Boltzmann transport, 5 runs (10 atoms, 10 bands): from 20 s (70 irreducible k-points) to 43 s (2,200 irreducible k-points) on 4 vCPUs (Intel Xeon), summing to 2.3 min.", "Together these used 96 vCPU-minutes."]}}